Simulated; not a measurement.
{"formula": "Mn3VCl8", "space_group": "R-3m", "property": "magnetic ordering temperature, exchange couplings and magnons", "method": {"name": "r²SCAN+U+rVV10 (U = 1.7 eV on Mn and 1 eV on V) fit to collinear orders' energies, with a classical Monte Carlo", "program": "The DFT code and UppASD 6.0.2", "known_error": "On oxides and fluorides with a U it was mostly too low, and came within a quarter of the measured ordering temperature for 7 of 9 in our first test but only 1 of 11 in a second, where it gave 0.1 to 2 times the measured one, and it was far too high for a ferromagnetic iodide."}, "notes": ["These values belong to the calculated collinear order, which may well not be the real one, and another order would have others.", "The couplings are from the energies of collinear orders, with the relaxed crystal held. 21 runs were made, in cells of up to 24 atoms. The k-meshes have 24 to 50 points.", "The magnons are from linear spin-wave theory without anisotropy.", "The Curie–Weiss temperature is much rougher than an ordering temperature, and can have the wrong sign where couplings compete.", "A coupling's neighbours are the number of such pairs that an atom of its first site has, on average.", "With a U the couplings and magnons may still be too strong. Classical spins order too low, which can hide that in the temperature.", "The remaining notes are on the crystal's structure and ground state.", "In our tests on five chlorides and bromides, the gap in r²SCAN with a U was up to 1.5 eV too narrow.", "r²SCAN+U+rVV10 can choose the wrong magnetic order, or give one to a crystal that really has none."], "caution": "The crystal's structure or ground state is in some doubt; see the notes after the results.", "values": {"neel_temperature_K": 19, "mean_field_temperature_K": 37, "curie_weiss_temperature_K": -23, "model_keeps_the_order": true, "magnon_bandwidth_meV": 9.3, "fastest_magnon_speed_km_per_s": 0.41, "slowest_magnon_speed_km_per_s": 0.23, "mean_spins_with_what_they_induce_μB": {"Mn": 5.0, "V": 3.0}, "chief_couplings": [{"pair": "Mn–Mn", "distance_Å": 3.66, "neighbours": 4, "spins": "parallel", "J_meV": 0.41}, {"pair": "Mn–Mn", "distance_Å": 6.2, "neighbours": 4, "spins": "opposed", "J_meV": -0.03}, {"pair": "Mn–Mn", "distance_Å": 6.34, "neighbours": 4, "spins": "parallel", "J_meV": 0.03}, {"pair": "Mn–Mn", "distance_Å": 7.2, "neighbours": 2, "spins": "opposed", "J_meV": -0.09}, {"pair": "Mn–Mn", "distance_Å": 7.2, "neighbours": 4, "spins": "opposed", "J_meV": -0.07}, {"pair": "Mn–Mn", "distance_Å": 7.32, "neighbours": 4, "spins": "parallel", "J_meV": -0.2}, {"pair": "Mn–Mn", "distance_Å": 7.32, "neighbours": 2, "spins": "parallel", "J_meV": -0.12}, {"pair": "Mn–V", "distance_Å": 3.66, "neighbours": 2, "spins": "opposed", "J_meV": -2.72}, {"pair": "Mn–V", "distance_Å": 6.2, "neighbours": 2, "spins": "parallel", "J_meV": -0.03}, {"pair": "Mn–V", "distance_Å": 6.34, "neighbours": 2, "spins": "opposed", "J_meV": -0.03}, {"pair": "V–V", "distance_Å": 7.2, "neighbours": 6, "spins": "opposed", "J_meV": -0.05}, {"pair": "V–V", "distance_Å": 7.32, "neighbours": 6, "spins": "parallel", "J_meV": -0.22}]}, "structure": {"cell": {"a": 7.32, "c": 17.476}, "sites": [["Mn", "9d", 0.5, 0, 0.5], ["V", "3b", 0, 0, 0.5], ["Cl", "6c", 0, 0, 0.2465], ["Cl", "18h", 0.1642, 0.8358, 0.5796]], "relaxed_in": "r²SCAN+U+rVV10 (U = 1.7 eV on Mn and 1 eV on V)", "starting_structure": "a calculated one from the Alexandria database"}, "ground_state": {"method": "r²SCAN+U+rVV10", "program": "dft", "energy_above_hull_meV_per_atom": 0, "magnetic_order": "antiferromagnetic", "kind_of_order_is_decided_in_this_method": false}, "notes_on_the_results": {"notes": ["They are fitted to E = −Σ J e·e over pairs of unit vectors, so a positive J favours parallel spins. There are 12 couplings, out to 7.3 Å, which take in those of longer bonds. The fit misses the energies by 0.02 meV per spin, where those energies span 8.8 meV per spin.", "All of one atom's couplings add up to: Mn +6.77, V +15.3 meV. In such a sum each counts as positive where it favours this order. In the model, parallel spins lie 8.8 meV per spin above this order, with the structure held.", "In the model this order is stable against every small turn, so no spiral, canting or other order lies lower.", "With the same couplings, quantum spins that all had one S would have mean-field and Curie–Weiss temperatures (S + 1)/S times as large as these classical ones. But the model's moments differ in size, and if the real spins do too, no such factor holds.", "The remaining notes are on the crystal's structure and ground state.", "The magnetic order is undecided, since the lowest states are too close to rank with confidence.", "The gap depends on the order: in r²SCAN+U+rVV10 and on the same k-points, another state, with a net moment of 12.0 μB per formula unit, has a gap that is 0.10 eV narrower."]}, "run_times": {"this_property": ["r²SCAN+U+rVV10 single point, 17 runs (24 atoms, spin-polarised): from 8 s to 33 s (both of those: 24 k-points) on 16 vCPUs, summing to 5.0 min.", "r²SCAN+U+rVV10 single point, 4 runs (12 atoms, 50 k-points, spin-polarised): 21 to 24 s each on 4 vCPUs (Intel Xeon), summing to 91 s.", "UppASD, classical Heisenberg Monte Carlo temperature scan with the model's ground state and spin waves (8 spins and 120 couplings per cell, supercells of some thousands of spins): 23 s on 16 vCPUs (Intel Xeon).", "Together these used 92 vCPU-minutes."]}}